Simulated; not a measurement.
{"formula": "Pd4SbTe", "space_group": "Cmc2_1", "property": "Bader charges", "method": {"name": "r²SCAN, with Bader's analysis of the density", "program": "our DFT code", "known_error": "In our tests on over 100 crystals, our DFT code's and VASP's mean charges of an element differed by 0.01 e in the median, and by about 0.3 e at most, in perchlorates, where our DFT code's match a calculation with all the electrons."}, "notes": ["Sites are numbered by element in the order of the structure's list, and are given only where an element's atoms differ by 0.05 e or more.", "A Bader charge is not an oxidation state: in a salt it's usually smaller, and in an alloy it also counts how the atoms share the space.", "Our own script averages the atoms' charges, and gives any maximum of the density on a bond between two like atoms of a non-metal or metalloid to those atoms.", "Electrons between the atoms, as in an electride, count as an atom's unless the density has a maximum there.", "The values leave out spin–orbit coupling."], "structure": {"cell": {"a": 4.309, "b": 19.52, "c": 5.62}, "sites": [["Pd", "4a", 0, 0.0815, 0], ["Pd", "4a", 0, 0.1899, 0.3583], ["Pd", "4a", 0, 0.2165, 0.8429], ["Pd", "4a", 0, 0.3694, 0.135], ["Sb", "4a", 0, 0.3279, 0.5802], ["Te", "4a", 0, 0.0577, 0.5183]], "relaxed_in": "r²SCAN", "starting_structure": "a calculated one from the Alexandria database"}, "values": {"mean_charges_e": {"Pd": -0.19, "Sb": 0.62, "Te": 0.14}, "charges_of_unlike_sites_e": {"Pd1": -0.16, "Pd2": -0.21, "Pd3": -0.24, "Pd4": -0.16}, "mean_basin_volumes_Å3": {"Pd": 18.1, "Sb": 18.4, "Te": 27.5}}, "ground_state": {"method": "r²SCAN", "program": "our DFT code", "energy_above_hull_meV_per_atom": 99, "magnetic_order": "none"}, "run_times": {"this_property": ["Our DFT code, r²SCAN single point with Bader charges (12 atoms, 400 k-points): 32 s on 16 vCPUs (Intel Xeon)."]}}